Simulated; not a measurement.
{"formula": "AgCd2AlS4", "space_group": "I-42m", "property": "band gap", "method": {"name": "HSE06, without phonons or spin–orbit coupling, but for the values that name the coupling", "program": "dft", "known_error": "In our tests on 80 compounds of Cu or Ag, HSE06 missed the measured gap by 0.35 eV on average, and was usually too narrow."}, "notes": ["HSE06's band edges were sought on its k-mesh, at points where the ground state's bands lie at or near their edges, and where its own levels pointed to a narrower gap. So a place that symmetry doesn't fix is usually taken from those bands, and is only rough.", "Coordinates of k are in the reciprocal axes of the conventional cell."], "structure": {"cell": {"a": 5.821, "c": 10.988}, "sites": [["Ag", "2a", 0, 0, 0], ["Cd", "4d", 0, 0.5, 0.25], ["Al", "2b", 0, 0, 0.5], ["S", "8i", 0.227, 0.227, 0.3843]], "relaxed_in": "r²SCAN", "starting_structure": "a calculated one, made by putting other elements into a structure from the Materials Project or the Crystallography Open Database and relaxing it with the learned potential PET-OMat"}, "values": {"band_gap_eV": 2.47, "gap_type": "indirect, but nearly direct", "valence_top_at": "near k = (0.56, 0, 0)", "conduction_bottom_at": "Γ", "least_direct_gap_eV": 2.5, "least_direct_gap_at": "Γ", "band_gap_with_spin_orbit_eV": 2.46}, "ground_state": {"method": "r²SCAN", "program": "dft", "energy_above_hull_meV_per_atom": 0, "band_gap_eV": 1.8, "magnetic_order": "none"}, "notes_on_the_results": {"notes": ["The gap with spin–orbit coupling is HSE06's, less the 0.01 eV that the coupling takes from the gap in r²SCAN on this structure."]}, "run_times": {"this_property": ["HSE06 single point with band energies (8 atoms, 75 k-points, bands at 2 k-points): 25 s on 16 vCPUs (AMD EPYC).", "r²SCAN+SOC single point with band energies (8 atoms, 75 k-points, with a search for the band edges): 39 s on 16 vCPUs (AMD EPYC).", "Together these used 17 vCPU-minutes.", "Of these, the runs added for a study of the band edges with spin–orbit coupling used 10 vCPU-minutes."]}}